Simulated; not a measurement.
{"formula": "Li3Sb11S18", "space_group": "P1", "property": "electric field gradients and quadrupole couplings", "method": {"name": "r²SCAN+rVV10", "program": "dft", "known_error": "In our tests on 74 crystals, 83 quadrupole couplings of various elements lay typically 10% from the measured ones, and within 25% four times in five, though small ones can be far off."}, "notes": ["The gradients are for atoms at rest. Vzz is the tensor's principal value of largest size. A coupling is the size of eQVzz/h, for the isotope's tabulated quadrupole moment Q (Stone, IAEA, INDC(NDS)-0833, 2021). A site's number counts its element's sites in the structure's order.", "Spin–orbit coupling is left out, which can move the gradients at and beside Sb. In our tests it moved some heavy elements' by next to nothing, and Bi's in Bi₂Se₃ by over half.", "The remaining notes are on the crystal's structure and ground state.", "The gap in r²SCAN+rVV10 is typically 20 to 30% too narrow, by our tests."], "caution": "Some of these results are doubtful; see the notes after them.", "values": {"sites": {"Li1": {"Vzz_1e21_V_per_m2": -0.126, "asymmetry": 0.79, "isotope": "7Li", "quadrupole_coupling_size_MHz": 0.121, "highest_NQR_line_MHz": 0.067}, "Li2": {"Vzz_1e21_V_per_m2": -0.067, "asymmetry": 0.78, "isotope": "7Li", "quadrupole_coupling_size_MHz": 0.065, "highest_NQR_line_MHz": 0.036}, "Li3": {"Vzz_1e21_V_per_m2": 0.053, "asymmetry": 0.38, "isotope": "7Li", "quadrupole_coupling_size_MHz": 0.051, "highest_NQR_line_MHz": 0.026}, "Sb1": {"Vzz_1e21_V_per_m2": -19.1, "asymmetry": 0.18, "Vzz_axis": "at 51° to its shortest bond (to S)", "isotope": "121Sb", "quadrupole_coupling_size_MHz": 251, "highest_NQR_line_MHz": 74.7}, "Sb2": {"Vzz_1e21_V_per_m2": -15.3, "asymmetry": 0.15, "Vzz_axis": "at 44° to its shortest bond (to S)", "isotope": "121Sb", "quadrupole_coupling_size_MHz": 201, "highest_NQR_line_MHz": 60.0}, "Sb3": {"Vzz_1e21_V_per_m2": -19.7, "asymmetry": 0.2, "Vzz_axis": "at 45° to its shortest bond (to S)", "isotope": "121Sb", "quadrupole_coupling_size_MHz": 259, "highest_NQR_line_MHz": 77.1}, "Sb4": {"Vzz_1e21_V_per_m2": -17.9, "asymmetry": 0.16, "Vzz_axis": "at 49° to its shortest bond (to S)", "isotope": "121Sb", "quadrupole_coupling_size_MHz": 235, "highest_NQR_line_MHz": 70.1}, "Sb5": {"Vzz_1e21_V_per_m2": -23.1, "asymmetry": 0.16, "Vzz_axis": "at 30° to its shortest bond (to S)", "isotope": "121Sb", "quadrupole_coupling_size_MHz": 303, "highest_NQR_line_MHz": 90.4}, "Sb6": {"Vzz_1e21_V_per_m2": -29.9, "asymmetry": 0.19, "Vzz_axis": "at 16° to its shortest bond (to S)", "isotope": "121Sb", "quadrupole_coupling_size_MHz": 392, "highest_NQR_line_MHz": 117}, "Sb7": {"Vzz_1e21_V_per_m2": -22.2, "asymmetry": 0.19, "Vzz_axis": "at 25° to its shortest bond (to S)", "isotope": "121Sb", "quadrupole_coupling_size_MHz": 292, "highest_NQR_line_MHz": 87.0}, "Sb8": {"Vzz_1e21_V_per_m2": -22.9, "asymmetry": 0.38, "Vzz_axis": "at 30° to its shortest bond (to S)", "isotope": "121Sb", "quadrupole_coupling_size_MHz": 300, "highest_NQR_line_MHz": 87.6}, "Sb9": {"Vzz_1e21_V_per_m2": -19.8, "asymmetry": 0.19, "Vzz_axis": "at 28° to its shortest bond (to S)", "isotope": "121Sb", "quadrupole_coupling_size_MHz": 260, "highest_NQR_line_MHz": 77.5}, "Sb10": {"Vzz_1e21_V_per_m2": -22.4, "asymmetry": 0.26, "Vzz_axis": "towards a neighbouring S", "isotope": "121Sb", "quadrupole_coupling_size_MHz": 294, "highest_NQR_line_MHz": 87.2}, "Sb11": {"Vzz_1e21_V_per_m2": -18.4, "asymmetry": 0.12, "Vzz_axis": "at 57° to its shortest bond (to S)", "isotope": "121Sb", "quadrupole_coupling_size_MHz": 242, "highest_NQR_line_MHz": 72.2}, "S1": {"Vzz_1e21_V_per_m2": 6.55, "asymmetry": 0.9, "isotope": "33S", "quadrupole_coupling_size_MHz": 11.0, "highest_NQR_line_MHz": 6.2}, "S2": {"Vzz_1e21_V_per_m2": -12.4, "asymmetry": 0.44, "isotope": "33S", "quadrupole_coupling_size_MHz": 20.9, "highest_NQR_line_MHz": 10.8}, "S3": {"Vzz_1e21_V_per_m2": -13.7, "asymmetry": 0.37, "isotope": "33S", "quadrupole_coupling_size_MHz": 23.1, "highest_NQR_line_MHz": 11.8}, "S4": {"Vzz_1e21_V_per_m2": -9.76, "asymmetry": 0.83, "isotope": "33S", "quadrupole_coupling_size_MHz": 16.4, "highest_NQR_line_MHz": 9.08}, "S5": {"Vzz_1e21_V_per_m2": -9.44, "asymmetry": 0.93, "isotope": "33S", "quadrupole_coupling_size_MHz": 15.8, "highest_NQR_line_MHz": 8.99}, "S6": {"Vzz_1e21_V_per_m2": 11.5, "asymmetry": 0.1, "isotope": "33S", "quadrupole_coupling_size_MHz": 19.4, "highest_NQR_line_MHz": 9.7}, "S7": {"Vzz_1e21_V_per_m2": 10.0, "asymmetry": 0.92, "isotope": "33S", "quadrupole_coupling_size_MHz": 16.8, "highest_NQR_line_MHz": 9.5}, "S8": {"Vzz_1e21_V_per_m2": -10.7, "asymmetry": 0.52, "isotope": "33S", "quadrupole_coupling_size_MHz": 17.9, "highest_NQR_line_MHz": 9.36}, "S9": {"Vzz_1e21_V_per_m2": -11.6, "asymmetry": 0.6, "isotope": "33S", "quadrupole_coupling_size_MHz": 19.5, "highest_NQR_line_MHz": 10.3}, "S10": {"Vzz_1e21_V_per_m2": -10.9, "asymmetry": 0.56, "isotope": "33S", "quadrupole_coupling_size_MHz": 18.2, "highest_NQR_line_MHz": 9.58}, "S11": {"Vzz_1e21_V_per_m2": -9.98, "asymmetry": 0.81, "isotope": "33S", "quadrupole_coupling_size_MHz": 16.8, "highest_NQR_line_MHz": 9.25}, "S12": {"Vzz_1e21_V_per_m2": 9.52, "asymmetry": 0.75, "isotope": "33S", "quadrupole_coupling_size_MHz": 16.0, "highest_NQR_line_MHz": 8.71}, "S13": {"Vzz_1e21_V_per_m2": -9.23, "asymmetry": 0.99, "isotope": "33S", "quadrupole_coupling_size_MHz": 15.5, "highest_NQR_line_MHz": 8.93}, "S14": {"Vzz_1e21_V_per_m2": -12.2, "asymmetry": 0.43, "isotope": "33S", "quadrupole_coupling_size_MHz": 20.6, "highest_NQR_line_MHz": 10.6}, "S15": {"Vzz_1e21_V_per_m2": -10.4, "asymmetry": 0.82, "isotope": "33S", "quadrupole_coupling_size_MHz": 17.4, "highest_NQR_line_MHz": 9.65}, "S16": {"Vzz_1e21_V_per_m2": -10.9, "asymmetry": 0.43, "isotope": "33S", "quadrupole_coupling_size_MHz": 18.3, "highest_NQR_line_MHz": 9.43}, "S17": {"Vzz_1e21_V_per_m2": -8.14, "asymmetry": 0.42, "isotope": "33S", "quadrupole_coupling_size_MHz": 13.7, "highest_NQR_line_MHz": 7.02}, "S18": {"Vzz_1e21_V_per_m2": 10.0, "asymmetry": 0.97, "isotope": "33S", "quadrupole_coupling_size_MHz": 16.8, "highest_NQR_line_MHz": 9.62}}}, "structure": {"cell": {"a": 6.736, "b": 8.086, "c": 15.39, "alpha": 105.33, "beta": 91.03, "gamma": 107.89}, "sites": [["Li", "1a", 0, 0, 0], ["Li", "1a", 0.0139, 0.4531, 0.0026], ["Li", "1a", 0.885, 0.7786, 0.6982], ["Sb", "1a", 0.1183, 0.6436, 0.3146], ["Sb", "1a", 0.1352, 0.1169, 0.3123], ["Sb", "1a", 0.293, 0.0791, 0.5755], ["Sb", "1a", 0.3006, 0.5617, 0.5869], ["Sb", "1a", 0.4607, 0.8832, 0.1266], ["Sb", "1a", 0.5059, 0.3884, 0.1074], ["Sb", "1a", 0.515, 0.5534, 0.8926], ["Sb", "1a", 0.5404, 0.0271, 0.8816], ["Sb", "1a", 0.7052, 0.351, 0.4234], ["Sb", "1a", 0.7083, 0.839, 0.4638], ["Sb", "1a", 0.8967, 0.2664, 0.6987], ["S", "1a", 0.0201, 0.1717, 0.5082], ["S", "1a", 0.1384, 0.5882, 0.7346], ["S", "1a", 0.1539, 0.1115, 0.7261], ["S", "1a", 0.2014, 0.0579, 0.1475], ["S", "1a", 0.2102, 0.5923, 0.155], ["S", "1a", 0.2734, 0.2606, 0.967], ["S", "1a", 0.286, 0.7454, 0.9686], ["S", "1a", 0.437, 0.0274, 0.3556], ["S", "1a", 0.4532, 0.4945, 0.3892], ["S", "1a", 0.5469, 0.4087, 0.6209], ["S", "1a", 0.5779, 0.8643, 0.635], ["S", "1a", 0.7132, 0.1631, 0.0393], ["S", "1a", 0.7259, 0.6417, 0.041], ["S", "1a", 0.7814, 0.8325, 0.8574], ["S", "1a", 0.801, 0.3165, 0.8558], ["S", "1a", 0.8484, 0.3386, 0.2706], ["S", "1a", 0.8623, 0.7995, 0.2881], ["S", "1a", 0.9664, 0.7137, 0.5091]], "relaxed_in": "r²SCAN+rVV10", "starting_structure": "a calculated one from the Alexandria database"}, "ground_state": {"method": "r²SCAN+rVV10", "program": "dft", "energy_above_hull_meV_per_atom": 3, "magnetic_order": "none"}, "notes_on_the_results": {"notes": ["By Löwdin's projections, Sb5's p orbital along the axis of Vzz holds 0.91 electrons, and the two across it 0.73 each on average; Sb6's p orbital along the axis of Vzz holds 0.92 electrons, and the two across it 0.72 each on average; Sb8's p orbital along the axis of Vzz holds 0.91 electrons, and the two across it 0.73 each on average. These counts move charge from anions to cations, so they compare only between sites with like neighbours, and to about 0.03 electron. In our tests an imbalance of under 0.2 electron followed the gradient poorly.", "Where the asymmetry is near 1, Vzz's sign and axis say little."]}, "run_times": {"this_property": ["r²SCAN+rVV10 single point with electric field gradients (32 atoms, 60 k-points): 31 s on 16 vCPUs (AMD EPYC).", "r²SCAN+rVV10 single point (32 atoms, 60 k-points): 1.9 min on 16 vCPUs (Intel Xeon).", "Together these used 38 vCPU-minutes."]}}